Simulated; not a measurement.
{"formula": "Al2O3", "space_group": "R-3c", "property": "a dopant's or impurity's charge states, levels and formation energy", "of": {"defect": "Mo on Al's site"}, "series": ["Guests on Al's site in Al2O3 (R-3c)", "Mo on Al's site in different crystals"], "results": {"r²SCAN": {"method": {"name": "r²SCAN supercell at one k-point, searched from several starting structures in PBEsol, corrected for its size, and set against HSE06's band edges, with the energies of the states that are stable or nearly so from a larger supercell of 190 atoms", "program": "VASP 6.6.1 for the supercells and the alignment of the band edges, and our DFT code for the host's permittivities, gap in HSE06 and competing phases, with our own scripts for the search, the relaxations and the size correction", "known_error": "As it's run here, against 33 measured levels of 4d and 5d metals on a site (21 in Si or Ge), this method was 0.18 eV off on average, or 14% of the gap (35% at worst), and mostly too high, where guessing mid-gap is 26% off. Any that it didn't find in the gap (5) count as at its edge. That passed our mark. The tests of the method as it's run here weren't blind: the calculation, and our rules for which values count, were refined after results on those cases had been seen, though nothing was fitted to them. Formation energies were checked only for 8 interstitial 3d metals in Si, and were 0.43 eV (16%) from measured ones on average, and mostly too low.", "formation_energies": "They are VASP's, all lowered by 0.14 eV, which is our DFT code's difference from it on single points at a charge of 0, each with its own elements. That is because VASP's PAW files here are lighter."}, "values": {"host_band_gap_in_HSE06_eV": 8.11, "stable_charges": [3, 2, 1, 0, -1, -2, -3], "transition_levels": [{"charges": "+3/+2", "above_valence_band_eV": 1.75, "below_conduction_band_eV": 6.36}, {"charges": "+2/+1", "above_valence_band_eV": 2.5, "below_conduction_band_eV": 5.61}, {"charges": "+1/0", "above_valence_band_eV": 3.61, "below_conduction_band_eV": 4.5}, {"charges": "0/-1", "above_valence_band_eV": 6.88, "below_conduction_band_eV": 1.22}, {"charges": "-1/-2", "above_valence_band_eV": 7.91, "below_conduction_band_eV": 0.2}, {"charges": "-2/-3", "above_valence_band_eV": 8.01, "below_conduction_band_eV": 0.1}], "formation_energy_with_fermi_level_at_valence_band_top_eV": {"+3": -5.87, "+2": -4.13, "+1": -1.63, "0": 1.98, "-1": 8.87, "-2": 16.78, "-3": 24.79, "-4": 33.06, "-5": 41.77}, "formation_energy_with_fermi_level_in_mid_gap_eV": 1.98, "growth_for_these_energies": {"favours_the_defect": "most", "chemical_potentials_from_elements_at_0_K_eV": {"Mo": 0.0, "Al": -3.51}, "in_equilibrium_with": ["elemental Mo", "solid MoO₂ from the Materials Project"]}, "unpaired_electrons": {"+3": 0, "+2": 1, "+1": 2, "0": 3, "-1": 2, "-2": 1, "-3": 0}, "capture_of_a_carrier": {"charge_before": 1, "captures": "electron", "zero_phonon_line_eV": 4.5, "relaxation_energy_eV": 1.05, "mean_phonon_energy_meV": 97, "huang_rhys_factor": 10.8, "classical_barrier_to_nonradiative_capture_eV": 2.85, "emission_peak_if_radiative_eV": 3.45, "emission_width_at_300_K_eV": 0.77}, "further_charges_may_be_stable": true}, "bader_charges": {"method": "Bader's partition of r²SCAN's density in our DFT code, on VASP's structures and spins, in units of e. They are usually much smaller than formal charges.", "by_the_cell's_charge": {"+3": {"guest": 2.93, "atom_that_it_replaces": 2.6, "nearest_neighbours": [{"element": "O", "count": 6, "mean_charge": -1.4, "in_the_perfect_crystal": -1.73}]}, "+2": {"guest": 2.65, "atom_that_it_replaces": 2.6, "nearest_neighbours": [{"element": "O", "count": 6, "mean_charge": -1.48, "in_the_perfect_crystal": -1.73}]}, "+1": {"guest": 2.31, "atom_that_it_replaces": 2.6, "nearest_neighbours": [{"element": "O", "count": 6, "mean_charge": -1.55, "in_the_perfect_crystal": -1.73}]}, "0": {"guest": 1.88, "atom_that_it_replaces": 2.6, "nearest_neighbours": [{"element": "O", "count": 6, "mean_charge": -1.62, "in_the_perfect_crystal": -1.73}]}, "−1": {"guest": 1.31, "atom_that_it_replaces": 2.6, "nearest_neighbours": [{"element": "Al", "count": 1, "mean_charge": 2.59, "in_the_perfect_crystal": 2.6}, {"element": "O", "count": 6, "mean_charge": -1.66, "in_the_perfect_crystal": -1.73}]}, "−2": {"guest": 0.67, "atom_that_it_replaces": 2.6, "nearest_neighbours": [{"element": "Al", "count": 1, "mean_charge": 2.44, "in_the_perfect_crystal": 2.6}, {"element": "O", "count": 6, "mean_charge": -1.67, "in_the_perfect_crystal": -1.73}]}, "−3": {"guest": 0.12, "atom_that_it_replaces": 2.6, "nearest_neighbours": [{"element": "Al", "count": 1, "mean_charge": 2.39, "in_the_perfect_crystal": 2.6}, {"element": "O", "count": 6, "mean_charge": -1.7, "in_the_perfect_crystal": -1.73}]}}}, "second_code": {"method": "Our DFT code repeated the stable states in r²SCAN as single points on VASP's structures and spins, with its own PAW files and its own energies of the elements. It then searched each for a lower electronic state, with the spin free and the atoms held. The structures, the band edges, any change in a larger supercell and any hydrogen-like estimate are taken from the first calculation, so those aren't checked.", "levels_above_valence_band": {"(+3/+2)": {"VASP_eV": 1.75, "dft_eV": 1.77, "difference_as_percent_of_the_gap": 0.2}, "(+2/+1)": {"VASP_eV": 2.5, "dft_eV": 2.51, "difference_as_percent_of_the_gap": 0.2}, "(+1/0)": {"VASP_eV": 3.61, "dft_eV": 3.61, "difference_as_percent_of_the_gap": 0.0}, "(0/−1)": {"VASP_eV": 6.88, "dft_eV": 6.87, "difference_as_percent_of_the_gap": -0.2}, "(−1/−2)": {"VASP_eV": 7.91, "dft_eV": 7.87, "difference_as_percent_of_the_gap": -0.5}, "(−2/−3)": {"VASP_eV": 8.01, "dft_eV": 8.01, "difference_as_percent_of_the_gap": 0.0}}, "formation_energy_from_the_elements_in_mid_gap": {"VASP_eV": 5.63, "dft_eV": 5.5, "difference_as_percent": -2.4}, "search_by_charge": {"+3": "It found no state more than 0.05 eV lower.", "+2": "It found no state more than 0.05 eV lower.", "+1": "It found no state more than 0.05 eV lower.", "0": "It found no state more than 0.05 eV lower.", "−1": "It found no state more than 0.05 eV lower.", "−2": "It found no state more than 0.05 eV lower.", "−3": "It found no state more than 0.05 eV lower."}}, "g0w0": {"method": "Our DFT code ran G₀W₀ from r²SCAN, without spin–orbit coupling, on the host's own cell, with a k-mesh of 3×3×3, and on the defect's closed shells, with the supercell's 80 sites and one k-point. A closed shell's quasiparticle gives the level with the atoms held, and our own code corrects that for the cell's size, taking its charge as a point. VASP's energy of the relaxation that follows is added where an electron leaves, and subtracted where one arrives. A level that takes several electrons at once is the mean of its steps. These levels weren't converged in the cell's size or checked against measurements, and a d or f level can depend strongly on the functional from which G₀W₀ starts.", "host's_gap_eV": 9.68, "levels": {"(+3/+2)": {"r²SCAN's_level_as_percent_of_HSE06's_gap": 22, "G₀W₀'s_level_above_its_valence_band_eV": 2.15, "as_percent_of_its_gap": 22, "steps": [{"from_charge": 3, "to_charge": 2, "G₀W₀'s_level_with_the_atoms_held_eV": 3.22, "r²SCAN's_relaxation_energy_eV": 1.08, "change_in_a_larger_supercell_eV": 0.01}]}, "(−2/−3)": {"r²SCAN's_level_as_percent_of_HSE06's_gap": 99, "G₀W₀'s_level_above_its_valence_band_eV": 8.8, "as_percent_of_its_gap": 91, "steps": [{"from_charge": -3, "to_charge": -2, "G₀W₀'s_level_with_the_atoms_held_eV": 7.8, "r²SCAN's_relaxation_energy_eV": 1.09, "change_in_a_larger_supercell_eV": -0.09}]}}}}, "HSE06": {"method": {"name": "HSE06 supercell at one k-point, with the atoms relaxed from where r²SCAN left them after a search in PBEsol, and corrected for its size, with r²SCAN's changes of energy in a larger supercell of 190 atoms", "program": "Our DFT code, after the semilocal runs in VASP 6.6.1, with our own scripts for the search, the relaxations and the size correction", "known_error": "As it's run here, against 33 measured levels of 4d and 5d metals on a site (21 in Si or Ge), this method was 0.12 eV off on average, or 10% of the gap (32% at worst), and mostly too high, where guessing mid-gap is 26% off. Any that it didn't find in the gap (6) count as at its edge. That passed our mark. The tests of the method as it's run here weren't blind: the calculation, and our rules for which values count, were refined after results on those cases had been seen, though nothing was fitted to them."}, "values": {"host_band_gap_eV": 8.12, "stable_charges": [3, 2, 1, 0, -1, -2, -3], "transition_levels": [{"charges": "+3/+2", "above_valence_band_eV": 1.42, "below_conduction_band_eV": 6.7}, {"charges": "+2/+1", "above_valence_band_eV": 2.25, "below_conduction_band_eV": 5.87}, {"charges": "+1/0", "above_valence_band_eV": 3.43, "below_conduction_band_eV": 4.69}, {"charges": "0/-1", "above_valence_band_eV": 6.67, "below_conduction_band_eV": 1.45}, {"charges": "-1/-2", "above_valence_band_eV": 7.73, "below_conduction_band_eV": 0.39}, {"charges": "-2/-3", "above_valence_band_eV": 7.88, "below_conduction_band_eV": 0.24}], "capture_of_a_carrier": {"charge_before": 1, "captures": "electron", "zero_phonon_line_eV": 4.69, "relaxation_energy_eV": 1.11, "mean_phonon_energy_meV": 99, "huang_rhys_factor": 11.3, "classical_barrier_to_nonradiative_capture_eV": 2.88, "emission_peak_if_radiative_eV": 3.58, "emission_width_at_300_K_eV": 0.8}, "further_charges_may_be_stable": true}}, "DD-RSH-CAM": {"method": {"name": "DD-RSH-CAM supercell at one k-point, with the atoms relaxed from where r²SCAN left them after a search in PBEsol, and corrected for its size, with r²SCAN's changes of energy in a larger supercell of 190 atoms", "program": "Our DFT code, after the semilocal runs in VASP 6.6.1, with our own scripts for the search, the relaxations and the size correction", "known_error": "As it's run here, against 31 measured levels of 4d and 5d metals on a site (21 in Si or Ge), this method was 0.17 eV off on average, or 13% of the gap (32% at worst), and mostly too high, where guessing mid-gap is 25% off. Any that it didn't find in the gap (6) count as at its edge. That passed our mark. It gave no value for 2 more. The tests of the method as it's run here weren't blind: the calculation, and our rules for which values count, were refined after results on those cases had been seen, though nothing was fitted to them."}, "values": {"host_band_gap_eV": 9.99, "stable_charges": [3, 2, 1, 0, -1, -2, -3, -5], "further_charges_may_be_stable": true, "transition_levels": [{"charges": "+3/+2", "above_valence_band_eV": 2.26, "below_conduction_band_eV": 7.73}, {"charges": "+2/+1", "above_valence_band_eV": 3.15, "below_conduction_band_eV": 6.84}, {"charges": "+1/0", "above_valence_band_eV": 4.43, "below_conduction_band_eV": 5.56}, {"charges": "0/-1", "above_valence_band_eV": 8.06, "below_conduction_band_eV": 1.93}, {"charges": "-1/-2", "above_valence_band_eV": 9.14, "below_conduction_band_eV": 0.85}, {"charges": "-2/-3", "above_valence_band_eV": 9.29, "below_conduction_band_eV": 0.7}, {"charges": "-3/-5", "above_valence_band_eV": 9.79, "below_conduction_band_eV": 0.2}], "capture_of_a_carrier": {"charge_before": 1, "captures": "electron", "zero_phonon_line_eV": 5.56, "relaxation_energy_eV": 1.18, "mean_phonon_energy_meV": 100, "huang_rhys_factor": 11.8, "classical_barrier_to_nonradiative_capture_eV": 4.05, "emission_peak_if_radiative_eV": 4.38, "emission_width_at_300_K_eV": 0.83}}}}, "agreement": "The functionals r²SCAN, HSE06 and DD-RSH-CAM agree that this defect can turn positive (a donor level) or negative (an acceptor level), but not on its charges: in r²SCAN and HSE06 it is stable at a charge of +3, +2, +1, 0, −1, −2 and −3; in DD-RSH-CAM at +3, +2, +1, 0, −1, −2, −3 and −5. A level counts here however deep it is, and needn't dope the crystal. Further charges may be stable in each. Of the levels that can be compared, (−1/−2) differs most: r²SCAN, HSE06 and DD-RSH-CAM put it 98%, 95% and 91% of the way up their gaps, and differ by 7% of the gap. These results aren't independent: the hybrids start from r²SCAN's structures and spins, or from each other's, and try no other charge, and r²SCAN takes HSE06's band edges.", "formation_energy_from_the_elements_in_mid_gap": {"about": "The guest comes from its element at 0 K, and any atom that it replaces returns to its own, so no compound limits their chemical potentials. The Fermi level is in the middle of HSE06's gap, and each method has its own lowest charge there. The elements have r²SCAN's structures and magnetic orders in each method, but for weak moments and moves worth under 0.05 eV, and any change that r²SCAN found in a larger supercell is added in each. Unless it's noted otherwise, the r²SCAN and rev-vdW-DF2 values are VASP's, shifted by our DFT code's difference from it on single points in r²SCAN. The HSE06 value comes from the same code and supercells as its levels, with no dispersion forces. The rev-vdW-DF2 value comes from single points in VASP on r²SCAN's structures and spins, at each charge within 0.5 eV of the lowest in r²SCAN. HSE06's and rev-vdW-DF2's formation energies haven't been checked against measurements. HSE06's value rests on elemental Mo, and a hybrid is poorly suited to a metal with partly filled d bands.", "r²SCAN": {"program": "VASP, shifted towards our DFT code", "charge": 0, "energy_eV": 5.5}, "HSE06": {"program": "our DFT code", "charge": 0, "energy_eV": 5.14, "by_charge_with_fermi_level_at_valence_band_top_eV": {"+3": -1.96, "+2": -0.54, "+1": 1.71, "0": 5.14, "−1": 11.81, "−2": 19.54, "−3": 27.43}}, "rev-vdW-DF2": {"program": "VASP, shifted towards our DFT code", "charge": 0, "energy_eV": 6.02}, "agreement": {"on_the_sign": "they agree", "spread_eV": 0.88, "spread_as_percent_of_the_mean_size": 16}}, "explaining_quantities": {"about": "These are for the first supercell, and the charges that came out stable, except those whose energy is only an estimate. Each functional relaxes from the last one's structure, and stops once it's predicted to gain under 8 meV more (16 in r²SCAN, after its first step), so distances may be a few hundredths of an Å off its own minimum, or still the last one's. One k-point can split bonds that should be equal, by as much as 6% for a soft centre in a narrow gap, and so a splitting of that size doesn't show a real distortion. A guest's move off its site may be false too. Orbitals are Kohn–Sham ones at the supercell's one k-point, which misses the band edges, and count from that functional's own valence-band top with no correction for the cell's charge, so they aren't transition levels. The nearest atoms needn't all be bonded.", "host_band_edges_on_r²SCAN's_structure_with_the_mean_potentials_aligned": {"r²SCAN": {"valence_band_top_eV": 0.0, "conduction_band_bottom_eV": 7.15}, "HSE06": {"valence_band_top_eV": -0.88, "conduction_band_bottom_eV": 7.23}}, "host_static_permittivity_in_r²SCAN_principal_values": [9.4, 9.4, 11.4], "r²SCAN": {"moments_and_shares": "within VASP's atomic spheres", "nearest_atoms_of_the_replaced_atom_Å": {"O": [1.86, 1.86, 1.86, 1.97, 1.97, 1.97]}, "by_charge": {"+3": {"nearest_atoms_Å": {"O": [1.83, 1.83, 1.83, 1.99, 2.0, 2.0]}, "guest_off_its_site_Å": 0.0, "largest_move_of_a_host_atom_Å": 0.18, "the_cell's_moment_μB": 0, "highest_filled_orbital": {"eV": -0.26, "percent_on_the_guest": 0}, "lowest_empty_orbital": {"eV": 1.99, "percent_on_the_guest": 73}}, "+2": {"nearest_atoms_Å": {"O": [1.83, 1.92, 1.94, 2.01, 2.02, 2.04]}, "guest_off_its_site_Å": 0.04, "largest_move_of_a_host_atom_Å": 0.14, "the_cell's_moment_μB": 1, "moment_on_the_guest_μB": 0.84, "highest_filled_orbital": {"eV": 1.62, "percent_on_the_guest": 72}, "lowest_empty_orbital": {"eV": 2.29, "percent_on_the_guest": 76}}, "+1": {"nearest_atoms_Å": {"O": [1.96, 1.96, 1.98, 2.05, 2.06, 2.06]}, "guest_off_its_site_Å": 0.03, "largest_move_of_a_host_atom_Å": 0.13, "the_cell's_moment_μB": 2, "moment_on_the_guest_μB": 1.68, "highest_filled_orbital": {"eV": 2.16, "percent_on_the_guest": 77}, "lowest_empty_orbital": {"eV": 2.91, "percent_on_the_guest": 80}}, "0": {"nearest_atoms_Å": {"O": [2.04, 2.04, 2.04, 2.1, 2.1, 2.1]}, "guest_off_its_site_Å": 0.01, "largest_move_of_a_host_atom_Å": 0.19, "the_cell's_moment_μB": 3, "moment_on_the_guest_μB": 2.53, "highest_filled_orbital": {"eV": 3.05, "percent_on_the_guest": 81}, "lowest_empty_orbital": {"eV": 5.88, "percent_on_the_guest": 88}}, "-1": {"nearest_atoms_Å": {"O": [2.1, 2.11, 2.11, 2.13, 2.14, 2.14], "Al": [2.52]}, "guest_off_its_site_Å": 0.08, "largest_move_of_a_host_atom_Å": 0.23, "the_cell's_moment_μB": 2, "moment_on_the_guest_μB": 1.72, "highest_filled_orbital": {"eV": 5.61, "percent_on_the_guest": 84}, "lowest_empty_orbital": {"eV": 6.62, "percent_on_the_guest": 89}}, "-2": {"nearest_atoms_Å": {"O": [2.12, 2.12, 2.14, 2.16, 2.16, 2.16], "Al": [2.47]}, "guest_off_its_site_Å": 0.06, "largest_move_of_a_host_atom_Å": 1.33, "the_cell's_moment_μB": 1, "moment_on_the_guest_μB": 0.88, "highest_filled_orbital": {"eV": 5.6, "percent_on_the_guest": 88}, "lowest_empty_orbital": {"eV": 6.42, "percent_on_the_guest": 88}}, "-3": {"nearest_atoms_Å": {"O": [2.17, 2.17, 2.18, 2.2, 2.2, 2.21], "Al": [2.41, 2.67]}, "guest_off_its_site_Å": 0.06, "largest_move_of_a_host_atom_Å": 1.38, "the_cell's_moment_μB": 0, "highest_filled_orbital": {"eV": 6.09, "percent_on_the_guest": 88}, "lowest_empty_orbital": {"eV": 7.91, "percent_on_the_guest": 15}}}}, "HSE06": {"moments_and_shares": "Hirshfeld's and Voronoi's, in our DFT code", "nearest_atoms_of_the_replaced_atom_Å": {"O": [1.86, 1.86, 1.86, 1.97, 1.97, 1.97]}, "by_charge": {"+3": {"nearest_atoms_Å": {"O": [1.81, 1.81, 1.81, 1.98, 1.98, 1.98]}, "guest_off_its_site_Å": 0.01, "largest_move_of_a_host_atom_Å": 0.17, "the_cell's_moment_μB": 0, "highest_filled_orbital": {"eV": -0.28, "percent_on_the_guest": 0}, "lowest_empty_orbital": {"eV": 3.25, "percent_on_the_guest": 58}}, "+2": {"nearest_atoms_Å": {"O": [1.82, 1.9, 1.93, 1.99, 2.0, 2.02]}, "guest_off_its_site_Å": 0.04, "largest_move_of_a_host_atom_Å": 0.13, "the_cell's_moment_μB": 1, "moment_on_the_guest_μB": 0.77, "highest_filled_orbital": {"eV": 1.47, "percent_on_the_guest": 56}, "lowest_empty_orbital": {"eV": 3.65, "percent_on_the_guest": 62}}, "+1": {"nearest_atoms_Å": {"O": [1.95, 1.95, 1.97, 2.03, 2.04, 2.04]}, "guest_off_its_site_Å": 0.01, "largest_move_of_a_host_atom_Å": 0.11, "the_cell's_moment_μB": 2, "moment_on_the_guest_μB": 1.55, "highest_filled_orbital": {"eV": 2.08, "percent_on_the_guest": 62}, "lowest_empty_orbital": {"eV": 4.34, "percent_on_the_guest": 66}}, "0": {"nearest_atoms_Å": {"O": [2.03, 2.03, 2.03, 2.07, 2.08, 2.07]}, "guest_off_its_site_Å": 0.01, "largest_move_of_a_host_atom_Å": 0.17, "the_cell's_moment_μB": 3, "moment_on_the_guest_μB": 2.33, "highest_filled_orbital": {"eV": 3.12, "percent_on_the_guest": 66}, "lowest_empty_orbital": {"eV": 7.23, "percent_on_the_guest": 68}}, "-1": {"nearest_atoms_Å": {"O": [2.09, 2.09, 2.1, 2.11, 2.12, 2.12], "Al": [2.52]}, "guest_off_its_site_Å": 0.09, "largest_move_of_a_host_atom_Å": 0.21, "the_cell's_moment_μB": 2, "moment_on_the_guest_μB": 1.56, "highest_filled_orbital": {"eV": 5.75, "percent_on_the_guest": 66}, "lowest_empty_orbital": {"eV": 8.09, "percent_on_the_guest": 66}}, "-2": {"nearest_atoms_Å": {"O": [2.11, 2.11, 2.13, 2.14, 2.14, 2.15], "Al": [2.45]}, "guest_off_its_site_Å": 0.05, "largest_move_of_a_host_atom_Å": 1.36, "the_cell's_moment_μB": 1, "moment_on_the_guest_μB": 0.79, "highest_filled_orbital": {"eV": 5.66, "percent_on_the_guest": 68}, "lowest_empty_orbital": {"eV": 7.84, "percent_on_the_guest": 65}}, "-3": {"nearest_atoms_Å": {"O": [2.17, 2.17, 2.17, 2.18, 2.18, 2.18], "Al": [2.39, 2.67]}, "guest_off_its_site_Å": 0.05, "largest_move_of_a_host_atom_Å": 1.4, "the_cell's_moment_μB": 0, "highest_filled_orbital": {"eV": 6.27, "percent_on_the_guest": 67}, "lowest_empty_orbital": {"eV": 8.93, "percent_on_the_guest": 7}}}}, "DD-RSH-CAM": {"moments_and_shares": "Hirshfeld's and Voronoi's, in our DFT code", "nearest_atoms_of_the_replaced_atom_Å": {"O": [1.86, 1.86, 1.86, 1.97, 1.97, 1.97]}, "by_charge": {"+3": {"nearest_atoms_Å": {"O": [1.78, 1.78, 1.78, 1.98, 1.99, 1.99]}, "guest_off_its_site_Å": 0.01, "largest_move_of_a_host_atom_Å": 0.17, "the_cell's_moment_μB": 0, "highest_filled_orbital": {"eV": -0.3, "percent_on_the_guest": 0}, "lowest_empty_orbital": {"eV": 5.3, "percent_on_the_guest": 59}}, "+2": {"nearest_atoms_Å": {"O": [1.81, 1.9, 1.93, 1.99, 2.0, 2.01]}, "guest_off_its_site_Å": 0.04, "largest_move_of_a_host_atom_Å": 0.14, "the_cell's_moment_μB": 1, "moment_on_the_guest_μB": 0.8, "highest_filled_orbital": {"eV": 1.17, "percent_on_the_guest": 54}, "lowest_empty_orbital": {"eV": 5.64, "percent_on_the_guest": 63}}, "+1": {"nearest_atoms_Å": {"O": [1.95, 1.95, 1.97, 2.02, 2.03, 2.03]}, "guest_off_its_site_Å": 0.01, "largest_move_of_a_host_atom_Å": 0.11, "the_cell's_moment_μB": 2, "moment_on_the_guest_μB": 1.58, "highest_filled_orbital": {"eV": 1.84, "percent_on_the_guest": 60}, "lowest_empty_orbital": {"eV": 6.44, "percent_on_the_guest": 67}}, "0": {"nearest_atoms_Å": {"O": [2.03, 2.03, 2.03, 2.07, 2.07, 2.07]}, "guest_off_its_site_Å": 0.01, "largest_move_of_a_host_atom_Å": 0.17, "the_cell's_moment_μB": 3, "moment_on_the_guest_μB": 2.39, "highest_filled_orbital": {"eV": 2.99, "percent_on_the_guest": 66}, "lowest_empty_orbital": {"eV": 9.62, "percent_on_the_guest": 66}}, "-1": {"nearest_atoms_Å": {"O": [2.1, 2.1, 2.1, 2.11, 2.11, 2.11], "Al": [2.54]}, "guest_off_its_site_Å": 0.08, "largest_move_of_a_host_atom_Å": 0.21, "the_cell's_moment_μB": 2, "moment_on_the_guest_μB": 1.6, "highest_filled_orbital": {"eV": 6.11, "percent_on_the_guest": 68}, "lowest_empty_orbital": {"eV": 10.5, "percent_on_the_guest": 64}}, "-2": {"nearest_atoms_Å": {"O": [2.11, 2.12, 2.14, 2.14, 2.15, 2.15], "Al": [2.45]}, "guest_off_its_site_Å": 0.05, "largest_move_of_a_host_atom_Å": 1.36, "the_cell's_moment_μB": 1, "moment_on_the_guest_μB": 0.82, "highest_filled_orbital": {"eV": 6.02, "percent_on_the_guest": 70}, "lowest_empty_orbital": {"eV": 10.26, "percent_on_the_guest": 62}}, "-3": {"nearest_atoms_Å": {"O": [2.18, 2.18, 2.18, 2.2, 2.2, 2.2], "Al": [2.38, 2.67]}, "guest_off_its_site_Å": 0.06, "largest_move_of_a_host_atom_Å": 1.41, "the_cell's_moment_μB": 0, "highest_filled_orbital": {"eV": 6.54, "percent_on_the_guest": 68}, "lowest_empty_orbital": {"eV": 10.87, "percent_on_the_guest": 6}}, "-5": {"nearest_atoms_Å": {"O": [2.14, 2.15, 2.16, 2.21, 2.3], "Al": [2.47, 2.54, 2.54, 2.57, 2.61]}, "guest_off_its_site_Å": 0.36, "largest_move_of_a_host_atom_Å": 1.58, "the_cell's_moment_μB": 0, "highest_filled_orbital": {"eV": 5.06, "percent_on_the_guest": 58}, "lowest_empty_orbital": {"eV": 10.61, "percent_on_the_guest": 11}}}}}, "structure": {"host": {"relaxed_in": "r²SCAN", "relaxed_by": "our DFT code", "cell": {"a": 4.759, "c": 12.996}, "sites": [["Al", "12c", 0, 0, 0.1481], ["O", "18e", 0.3064, 0, 0.25]], "starting_structure": "a measured one from the Crystallography Open Database"}, "defect_in_r²SCAN": {"supercell_vectors_Å": [[-4.759, -8.244, 0.0], [-9.519, 0.0, 0.0], [-4.759, -2.748, -8.664]], "the_16_nearest_atoms_from_the_guest_by_charge_Å": {"+3": [["O", 0.77, -1.43, -0.84], ["O", 0.85, 1.38, -0.84], ["O", -1.63, 0.05, -0.84], ["O", 1.48, 0.04, 1.34], ["O", -0.71, -1.3, 1.34], ["O", -0.77, 1.26, 1.34], ["Al", 0.0, 0.0, 2.82], ["Al", -0.02, -2.89, 0.52], ["Al", 2.51, 1.43, 0.52], ["Al", -2.49, 1.46, 0.52], ["O", 3.09, 0.14, -0.83], ["O", -1.43, -2.75, -0.83], ["O", -1.67, 2.61, -0.83], ["Al", 2.47, -1.36, -1.75], ["Al", -2.42, -1.46, -1.75], ["Al", -0.06, 2.82, -1.75]], "+2": [["O", 0.75, -1.44, -0.87], ["O", 0.9, 1.47, -0.84], ["O", -1.73, 0.12, -0.86], ["O", 1.47, 0.07, 1.37], ["O", -0.79, 1.27, 1.35], ["O", -0.75, -1.3, 1.38], ["Al", -0.03, 0.01, 2.79], ["Al", 2.45, 1.45, 0.51], ["Al", -0.05, -2.85, 0.54], ["Al", -2.49, 1.45, 0.5], ["O", 3.07, 0.15, -0.83], ["O", -1.46, -2.71, -0.82], ["O", -1.68, 2.65, -0.82], ["Al", 2.44, -1.34, -1.74], ["Al", -2.44, -1.4, -1.71], ["Al", -0.06, 2.82, -1.72]], "+1": [["O", -1.76, 0.1, -0.85], ["O", 0.81, -1.57, -0.86], ["O", 0.98, 1.48, -0.86], ["O", 1.5, 0.04, 1.4], ["O", -0.72, -1.32, 1.41], ["O", -0.78, 1.3, 1.41], ["Al", 0.0, 0.01, 2.78], ["Al", 0.01, -2.82, 0.52], ["Al", -2.45, 1.42, 0.52], ["Al", 2.45, 1.42, 0.51], ["O", -1.44, -2.73, -0.81], ["O", -1.65, 2.63, -0.81], ["O", 3.1, 0.13, -0.81], ["Al", -2.41, -1.41, -1.69], ["Al", -0.01, 2.8, -1.69], ["Al", 2.44, -1.37, -1.69]], "0": [["O", 1.02, 1.53, -0.89], ["O", 0.81, -1.65, -0.89], ["O", -1.84, 0.12, -0.89], ["O", -0.81, 1.32, 1.42], ["O", 1.55, 0.04, 1.42], ["O", -0.74, -1.36, 1.42], ["Al", 0.0, 0.0, 2.71], ["Al", 0.01, -2.8, 0.49], ["Al", 2.42, 1.41, 0.49], ["Al", -2.43, 1.39, 0.49], ["O", -1.45, -2.74, -0.83], ["O", 3.1, 0.12, -0.83], ["O", -1.65, 2.63, -0.83], ["Al", -2.41, -1.4, -1.7], ["Al", 2.41, -1.39, -1.7], ["Al", -0.01, 2.79, -1.7]], "-1": [["O", -1.86, 0.14, -0.97], ["O", 0.82, -1.68, -0.98], ["O", 1.05, 1.55, -0.98], ["O", 1.64, 0.05, 1.36], ["O", -0.86, 1.4, 1.36], ["O", -0.78, -1.45, 1.37], ["Al", 0.0, 0.0, 2.52], ["Al", 0.01, -2.77, 0.39], ["Al", 2.4, 1.4, 0.39], ["Al", -2.41, 1.39, 0.39], ["O", -1.46, -2.75, -0.92], ["O", 3.12, 0.12, -0.93], ["O", -1.65, 2.65, -0.93], ["Al", -2.39, -1.38, -1.77], ["Al", 2.4, -1.38, -1.78], ["Al", 0.0, 2.77, -1.77]], "-2": [["O", -1.93, 0.11, -0.86], ["O", 1.1, 1.6, -0.86], ["O", 0.87, -1.76, -0.86], ["O", -0.73, -1.39, 1.48], ["O", 1.59, 0.02, 1.47], ["O", -0.8, 1.34, 1.5], ["Al", 0.02, -0.02, -2.47], ["Al", 0.02, -0.01, 2.69], ["Al", -2.37, 1.36, 0.56], ["Al", 2.42, 1.37, 0.55], ["Al", 0.02, -2.78, 0.54], ["O", -1.63, 2.63, -0.77], ["O", -1.44, -2.79, -0.78], ["Al", -2.41, -1.44, -1.63], ["O", 3.15, 0.1, -0.78], ["Al", 0.01, 2.81, -1.63]], "-3": [["O", 1.11, 1.67, -0.84], ["O", 0.87, -1.81, -0.83], ["O", -2.0, 0.15, -0.84], ["O", -0.82, 1.36, 1.53], ["O", -0.78, -1.39, 1.53], ["O", 1.59, 0.02, 1.53], ["Al", 0.0, 0.0, -2.41], ["Al", 0.0, 0.0, 2.67], ["Al", 2.35, 1.35, 0.56], ["Al", -0.01, -2.72, 0.56], ["Al", -2.36, 1.36, 0.56], ["Al", 2.42, -1.37, -1.59], ["Al", -2.4, -1.41, -1.59], ["Al", -0.03, 2.79, -1.59], ["O", 3.14, 0.12, -0.77], ["O", -1.47, -2.78, -0.77]]}}}, "notes": {"on all the methods": ["Charges from +3 to −5 were calculated, in a supercell of 80 atoms whose images lie 9.5 Å apart. There, at one mean-value k-point, away from Γ, VASP relaxed 118 defect structures with PBEsol, and then, with r²SCAN, the best at each charge that the defect held. A relaxation stops, often at its first step in the second functional, once it is predicted to gain under 4 meV more in the first or 8 meV in the second (16 after its first step), and that gain is counted. One that runs out of steps may have up to 50 meV left. The size correction (after Kumagai and Oba) uses a static permittivity of 9.4 to 11.4 by axis. Of the structures in PBEsol, 60 began from random distortions, at charges of +3, +2, +1, 0, −1, −2, −3, −4 and −5, and two of these came to no usable end. Where PBEsol left other forms near the best there, the lowest few were relaxed in r²SCAN too. Last, eight in PBEsol began from the best structure of a nearby charge. That stage, with its finds carried to nearby charges, lowered the first supercell's own state by 0.27 eV at −2 and 0.27 eV at −3. Since the first supercell's size can decide between close structures, one more of them, at a charge of −2, was relaxed in r²SCAN in a larger one too. No clearly lower state came of that.", "Only the nearest neighbours are listed, so longer bonds may be left out.", "Every value leaves out spin–orbit coupling, which in r²SCAN hardly changes the host's gap.", "The host was relaxed with its symmetry kept. On a coarser k-mesh that both codes took, VASP's gap with the supercell's PAW files differs from our DFT code's in HSE06 by −0.025 eV (−0.3%), and in DD-RSH-CAM by −0.117 eV (−1.2%). The conduction-band bottom is set by our DFT code's gap, so depths below it from VASP's cells would change by as much against VASP's own.", "DD-RSH-CAM's share of exact exchange comes from the electronic permittivity in r²SCAN, and wasn't made self-consistent. Fitted to the screening in the random-phase approximation on r²SCAN's bands, its inverse range is 1.56 Å⁻¹.", "The search can still miss a lower structure. In 91 settled defects of a random sample, twelve further random starting structures at each charge that they held lowered the least energy at some Fermi level by over 0.1 eV in 11, in r²SCAN's first supercell. The median of those falls was 0.4 eV (17% of the gap), and the largest 1.9 eV. Counting unstable charges too, 27 of 424 states fell by over 0.1 eV. This record's values include no such further random structures.", "At a charge of −2 and −3, the stage with random starts replaced the search's earlier state, for a gain of under 0.5 eV. That earlier state may not have gone on to any larger supercell or hybrid, where it could be the lower. ", "To scale any error here, 0.1 eV is 1.2% of this crystal's gap in HSE06. The tests and other runs of ours that the methods' notes cite mostly used earlier builds of the programs."], "on r²SCAN": ["Aligned by the mean electrostatic potential, HSE06's valence-band top lies 0.88 eV below r²SCAN's, and its conduction-band bottom 0.07 eV above r²SCAN's, whose gap is 7.15 eV with the supercell's settings. Unless it is said below, a deep level stays put while those edges move, so its depth changes by that edge's shift.", "With r²SCAN, VASP also relaxed the states that are stable or nearly so in a larger supercell, of 190 atoms whose images lie 12.7 Å apart, and corrected them likewise. That changed their energies by −0.02 eV at +3, 0.00 eV at +2, 0.00 eV at +1, −0.04 eV at 0, −0.09 eV at −1, +0.01 eV at −2, −0.07 eV at −3, −0.09 eV at −4 and +0.60 eV at −5. The results include those changes, while the structures and the relaxation that follows a capture are the first cell's. Any other charge takes the change of the nearest one that was repeated. Counting from the valence-band top, the first cell alone gave (+3/+2) at 1.73 eV; (+2/+1) at 2.50 eV; (+1/0) at 3.65 eV; (0/−1) at 6.93 eV; (−1/−2) at 7.81 eV; (−2/−3) at 8.10 eV. A still larger cell might move (−1/−2) by up to as much again, either way.", "At a charge of +3, it has 6 O at 1.83 to 2.00 Å, where Al had 6 O at 1.86 to 1.97 Å. At a charge of +2, with one unpaired electron and 84% of the atoms' spin on one Mo, it has 6 O at 1.83 to 2.04 Å, where Al had 6 O at 1.86 to 1.97 Å. At a charge of +1, with two unpaired electrons and 90% of the atoms' spin on one Mo, it has 6 O at 1.96 to 2.06 Å, where Al had 6 O at 1.86 to 1.97 Å. At a charge of 0, with three unpaired electrons and 91% of the atoms' spin on one Mo, it has 6 O at 2.04 to 2.10 Å, where Al had 6 O at 1.86 to 1.97 Å. At a charge of −1, with two unpaired electrons and 92% of the atoms' spin on one Mo, it has 6 O at 2.10 to 2.14 Å and 1 Al at 2.52 Å, where Al had 6 O at 1.86 to 1.97 Å and 1 Al at 2.65 Å.", "At a charge of −5 it or the atoms near it can rearrange, but the best such structure that was found misses being stable by 0.77 eV where it comes nearest: it has 5 O at 2.15 to 2.31 Å and 5 Al at 2.46 to 2.58 Å, where Al had 6 O at 1.86 to 1.97 Å and 1 Al at 2.65 Å (of which 1 O is now 2.98 Å away), and lies 0.4 Å off the site, and one Al atom has moved 1.6 Å towards the defect's site.", "At a charge of +1 the defect can capture an electron from the conduction-band bottom, which frees 4.50 eV. The atoms then move, by 0.9 amu^½ Å in mass-weighted distance, and give 1.05 eV to phonons, so the emission peaks at 3.45 eV. Of that relaxation, 0.50 eV is the correction for the cell's size, mostly for the ions' polarisation beyond it. The motion and its forces are only those within the cell. By the forces that set off that motion, the phonons' mean energy is 97 meV, and so the Huang–Rhys factor is 11. That makes the band 0.75 eV wide at half its height in the cold, and 0.77 eV at 300 K. The two states' parabolas cross 2.8 eV up, which is the classical barrier to capture without light. Any error in HSE06's gap passes into these energies. Stiff modes rule the phonons' mean energy, so the Huang–Rhys factor is a lower bound. This isn't the light of a transition within Mo's own d or f shells, which wasn't calculated. In our tests of an earlier version of this method in GaN, emission peaks were 0.15 to 0.9 eV too low, or 4 to 26% of its gap.", "Where Mo has a partly filled d or f shell, its levels are less sure, since r²SCAN misplaces such a shell. That near the conduction-band bottom, and at so high a charge, (−1/−2) and (−2/−3) may not lie in the gap at all, given the error of the correction for the cell's size.", "O₂ is taken as no richer than at 1000 K and 1 bar, and all else is at 0 K. With the Fermi level less than 2.06 eV above the valence-band top its energy is below zero, so it would form until it had pushed the Fermi level back.", "The size correction reaches 2.9 eV in the first supercell, so the energy at a charge of +3, −4 and −5 is less sure. The charge −2 is stable by only 0.05 eV, which is within this method's error, so it may not be stable at all. Its structure at a charge of −2 and −3 isn't described here, and may differ by bonds that are broken or made. HSE06 often makes so wide a gap too narrow, by a few tenths of an eV or, in the widest, by over 2 eV, so levels may lie further from one edge or both than is given, and one just inside the true gap may be missed. The edges' error also passes into the formation energies of charged states, and of those with a shallow or localised carrier.", "The search was cut short on the side of more negative charges, so one that isn't counted may be stable near the conduction band.", "The chemical potentials rest on energies at 0 K in r²SCAN, by our DFT code, of the elements, the host and any competing phases, each relaxed within its symmetry and searched for lower magnetic states in small cells. Those phases were picked from lists of known and predicted crystals by earlier calculations and learned potentials' estimates, so one may have been missed. Unmeasured cells that seem to be only the host with a little of the guest weren't counted."], "on HSE06": ["Our DFT code then relaxed the perfect cell and nine of the defect's structures in HSE06, on the same lattice. The perfect cell's atoms hardly moved. The valence-band top and the gap of 8.12 eV are HSE06's by our DFT code for the crystal's own cell, whose atoms were relaxed likewise, but on a k-mesh and with its symmetry kept. That widened the gap by 0.01 eV.", "At each structure's end our DFT code searched for a lower electronic state, with the net spin free. The atoms were held in that search, so it can miss a state that is lower only once they have moved. For the states that count it found none more than 0.03 eV lower.", "With r²SCAN, VASP also relaxed the states that are stable or nearly so in a larger supercell, of 190 atoms whose images lie 12.7 Å apart, and corrected them likewise. That changed their energies by −0.02 eV at +3, 0.00 eV at +2, 0.00 eV at +1, −0.04 eV at 0, −0.09 eV at −1, +0.01 eV at −2, −0.07 eV at −3, −0.09 eV at −4 and +0.60 eV at −5. HSE06 wasn't run in that cell, and its energies at those charges are given the same changes. A still larger cell might move a level by up to as much again, either way. Any other charge takes the change of the nearest one that was repeated.", "As the Fermi level rises through the gap, the defect's charge goes from +3 to +2, then +1, then 0, then −1, then −2, then −3. (+3/+2) lies 1.42 eV above the valence-band top and 6.70 eV below the conduction-band bottom. (+2/+1) lies 2.25 eV above the valence-band top and 5.87 eV below the conduction-band bottom. (+1/0) lies 3.43 eV above the valence-band top and 4.69 eV below the conduction-band bottom. (0/−1) lies 6.67 eV above the valence-band top and 1.45 eV below the conduction-band bottom. (−1/−2) lies 7.73 eV above the valence-band top and 0.39 eV below the conduction-band bottom. (−2/−3) lies 7.88 eV above the valence-band top and 0.24 eV below the conduction-band bottom.", "Counting from the valence-band top, the study from r²SCAN's energies, in HSE06's gap of 8.11 eV on r²SCAN's structure, has (+3/+2) at 1.75 eV; (+2/+1) at 2.50 eV; (+1/0) at 3.61 eV; (0/−1) at 6.88 eV; (−1/−2) at 7.91 eV; (−2/−3) at 8.01 eV.", "At a charge of +3, it has 6 O at 1.81 to 1.98 Å, where Al had 6 O at 1.86 to 1.97 Å. At a charge of +2, with one unpaired electron and 75% of the atoms' spin on one Mo, it has 6 O at 1.82 to 2.02 Å, where Al had 6 O at 1.86 to 1.97 Å. At a charge of +1, with two unpaired electrons and 77% of the atoms' spin on one Mo, it has 6 O at 1.95 to 2.04 Å, where Al had 6 O at 1.86 to 1.97 Å. At a charge of 0, with three unpaired electrons and 78% of the atoms' spin on one Mo, it has 6 O at 2.03 to 2.08 Å, where Al had 6 O at 1.86 to 1.97 Å. At a charge of −1, with two unpaired electrons and 78% of the atoms' spin on one Mo, it has 6 O at 2.09 to 2.12 Å and 1 Al at 2.52 Å, where Al had 6 O at 1.86 to 1.97 Å and 1 Al at 2.65 Å.", "At a charge of −5 it can rearrange, but the best such structure that was found misses being stable by 0.51 eV where it comes nearest: it has 5 O at 2.13 to 2.30 Å and 5 Al at 2.47 to 2.59 Å, where Al had 6 O at 1.86 to 1.97 Å and 1 Al at 2.65 Å (of which 1 O is now 2.96 Å away), and lies 0.4 Å off the site, and one Al atom has moved 1.6 Å towards the defect's site.", "The defect's own relaxation in HSE06 gained 0.04 eV at +3, 0.03 eV at +2, 0.03 eV at +1, 0.03 eV at 0, 0.03 eV at −1, 0.02 eV at −2, 0.02 eV at −3, 0.01 eV at −4 and 0.02 eV at −5.", "At a charge of +1 the defect can capture an electron from the conduction-band bottom, which frees 4.69 eV. The atoms then move, by 0.8 amu^½ Å in mass-weighted distance, and give 1.11 eV to phonons, so the emission peaks at 3.58 eV. Of that relaxation, 0.50 eV is the correction for the cell's size, mostly for the ions' polarisation beyond it. The motion and its forces are only those within the cell. By the forces that set off that motion, the phonons' mean energy is 99 meV, and so the Huang–Rhys factor is 11. That makes the band 0.78 eV wide at half its height in the cold, and 0.80 eV at 300 K. The two states' parabolas cross 2.9 eV up, which is the classical barrier to capture without light. Any error in HSE06's gap passes into these energies. Stiff modes rule the phonons' mean energy, so the Huang–Rhys factor is a lower bound. This isn't the light of a transition within Mo's own d or f shells, which wasn't calculated. This hybrid's light, as it's calculated here, wasn't checked against measurement.", "Where Mo has a partly filled d or f shell, its levels are less sure, since its starting structures and spins come from semilocal functionals, and a hybrid too can misplace such a shell. That near the conduction-band bottom, and at so high a charge, (−2/−3) may not lie in the gap at all, given the error of the correction for the cell's size.", "The charge −2 is stable by only 0.07 eV, which is within this method's error, so it may not be stable at all. HSE06 often makes so wide a gap too narrow, by a few tenths of an eV or, in the widest, by over 2 eV, so levels may lie further from one edge or both than is given, and one just inside the true gap may be missed.", "The search was cut short on the side of more negative charges, so one that isn't counted may be stable near the conduction band."], "on DD-RSH-CAM": ["Our DFT code then relaxed the perfect cell and nine of the defect's structures in DD-RSH-CAM, on the same lattice. The perfect cell's atoms hardly moved. The valence-band top and the gap of 9.99 eV are DD-RSH-CAM's by our DFT code for the crystal's own cell, whose atoms were relaxed likewise, but on a k-mesh and with its symmetry kept. That widened the gap by 0.01 eV. DD-RSH-CAM's share of exact exchange falls from 100% at short range to 32% at long range, which is the inverse of the crystal's electronic permittivity, and is half way between at 0.3 Å.", "At each structure's end our DFT code searched for a lower electronic state, with the net spin free. The atoms were held in that search, so it can miss a state that is lower only once they have moved. For the states that count it found none more than 0.03 eV lower.", "With r²SCAN, VASP also relaxed the states that are stable or nearly so in a larger supercell, of 190 atoms whose images lie 12.7 Å apart, and corrected them likewise. That changed their energies by −0.02 eV at +3, 0.00 eV at +2, 0.00 eV at +1, −0.04 eV at 0, −0.09 eV at −1, +0.01 eV at −2, −0.07 eV at −3, −0.09 eV at −4 and +0.60 eV at −5. DD-RSH-CAM wasn't run in that cell, and its energies at those charges are given the same changes. A still larger cell might move a level by up to as much again, either way. Any other charge takes the change of the nearest one that was repeated.", "As the Fermi level rises through the gap, the defect's charge goes from +3 to +2, then +1, then 0, then −1, then −2, then −3, then −5. (+3/+2) lies 2.26 eV above the valence-band top and 7.73 eV below the conduction-band bottom. (+2/+1) lies 3.15 eV above the valence-band top and 6.84 eV below the conduction-band bottom. (+1/0) lies 4.43 eV above the valence-band top and 5.56 eV below the conduction-band bottom. (0/−1) lies 8.06 eV above the valence-band top and 1.93 eV below the conduction-band bottom. (−1/−2) lies 9.14 eV above the valence-band top and 0.85 eV below the conduction-band bottom. (−2/−3) lies 9.29 eV above the valence-band top and 0.70 eV below the conduction-band bottom. (−3/−5) lies 9.79 eV above the valence-band top and 0.20 eV below the conduction-band bottom. It takes more than one electron at once (negative U), and there the charge −4 lies 0.10 eV higher.", "Counting from the valence-band top, the study from r²SCAN's energies, in HSE06's gap of 8.1 eV, has (+3/+2) at 1.75 eV; (+2/+1) at 2.50 eV; (+1/0) at 3.61 eV; (0/−1) at 6.88 eV; (−1/−2) at 7.91 eV; (−2/−3) at 8.01 eV. That puts (+3/+2) 6.36 eV, (+2/+1) 5.61 eV, (+1/0) 4.50 eV, (0/−1) 1.23 eV, (−1/−2) 0.20 eV and (−2/−3) 0.10 eV below HSE06's conduction-band bottom.", "At a charge of +3, it has 6 O at 1.78 to 1.99 Å, where Al had 6 O at 1.86 to 1.97 Å. At a charge of +2, with one unpaired electron and 77% of the atoms' spin on one Mo, it has 6 O at 1.81 to 2.01 Å, where Al had 6 O at 1.86 to 1.97 Å. At a charge of +1, with two unpaired electrons and 79% of the atoms' spin on one Mo, it has 6 O at 1.95 to 2.03 Å, where Al had 6 O at 1.86 to 1.97 Å. At a charge of 0, with three unpaired electrons and 80% of the atoms' spin on one Mo, it has 6 O at 2.03 to 2.07 Å, where Al had 6 O at 1.86 to 1.97 Å. At a charge of −1, with two unpaired electrons and 80% of the atoms' spin on one Mo, it has 6 O at 2.11 Å and 1 Al at 2.54 Å, where Al had 6 O at 1.86 to 1.97 Å and 1 Al at 2.65 Å.", "The defect's own relaxation in DD-RSH-CAM gained 0.12 eV at +3, 0.07 eV at +2, 0.04 eV at +1, 0.03 eV at 0, 0.03 eV at −1, 0.04 eV at −2, 0.04 eV at −3, 0.06 eV at −4 and 0.10 eV at −5.", "At a charge of +1 the defect can capture an electron from the conduction-band bottom, which frees 5.56 eV. The atoms then move, by 0.9 amu^½ Å in mass-weighted distance, and give 1.18 eV to phonons, so the emission peaks at 4.38 eV. Of that relaxation, 0.51 eV is the correction for the cell's size, mostly for the ions' polarisation beyond it. The motion and its forces are only those within the cell. By the forces that set off that motion, the phonons' mean energy is 100 meV, and so the Huang–Rhys factor is 12. That makes the band 0.81 eV wide at half its height in the cold, and 0.83 eV at 300 K. The two states' parabolas cross 4.1 eV up, which is the classical barrier to capture without light. Any error in DD-RSH-CAM's gap passes into these energies. Stiff modes rule the phonons' mean energy, so the Huang–Rhys factor is a lower bound. This isn't the light of a transition within Mo's own d or f shells, which wasn't calculated. This hybrid's light, as it's calculated here, wasn't checked against measurement.", "Where Mo has a partly filled d or f shell, its levels are less sure, since its starting structures and spins come from semilocal functionals, and a hybrid too can misplace such a shell. That near the conduction-band bottom, and at so high a charge, (−3/−5) may not lie in the gap at all, given the error of the correction for the cell's size. At a charge of −5 the correction for the cell's size is 3.4 eV. It takes the charge as a point, and hasn't been tested here at so high a charge, so what rests on that state is less sure than usual. The search stops at a charge of −5, though the defect may have room for more electrons. So a level may be missing where the Fermi level is high.", "The charge −2 is stable by only 0.07 eV, which is within this method's error, so it may not be stable at all. In our tests on oxides of Zn, Cd or main-group metals, DD-RSH-CAM's gap was usually wider than the measured one, in nine of them by 0.7 eV on average. So this gap may be too wide, and levels may lie nearer one edge or both than is given."]}, "run_times": ["HSE06 single point, with a search for lower states, in our DFT code (80 atoms): 145 s on 8 vCPUs (AMD EPYC).", "HSE06 relaxation, with a search for lower states, in our DFT code (80 atoms): 60 s on 8 vCPUs (AMD EPYC).", "HSE06 band edges of the host in our DFT code (10 atoms): 10 s on 16 vCPUs (AMD EPYC).", "HSE06 relaxation of the host's own cell in our DFT code (10 atoms): 27 s on 8 vCPUs (Intel Xeon).", "HSE06 band edges of the host in our DFT code (10 atoms): 23 s on 8 vCPUs (AMD EPYC).", "HSE06 relaxation, with a search for lower states, in our DFT code, 9 runs (80 atoms): 14 to 42 s each on one H200.", "DD-RSH-CAM single point, with a search for lower states, in our DFT code (80 atoms): 190 s on 8 vCPUs (AMD EPYC).", "DD-RSH-CAM relaxation, with a search for lower states, in our DFT code (80 atoms): 142 s on 8 vCPUs (AMD EPYC).", "DD-RSH-CAM band edges of the host in our DFT code (10 atoms): 16 s on 16 vCPUs (AMD EPYC).", "DD-RSH-CAM relaxation of the host's own cell in our DFT code (10 atoms): 128 s on 8 vCPUs (Intel Xeon).", "DD-RSH-CAM band edges of the host in our DFT code (10 atoms): 110 s on 8 vCPUs (Intel Xeon).", "DD-RSH-CAM relaxation, with a search for lower states, in our DFT code, 9 runs (80 atoms): 24 to 54 s each on one H200.", "HSE06 single point, with a search for lower states, in our DFT code (80 atoms): 17 s on one H200.", "DD-RSH-CAM single point, with a search for lower states, in our DFT code (80 atoms): 22 s on one H200.", "HSE06 single point of a reference in our DFT code, 2 runs (1 atoms): 11 to 21 s each on 8 vCPUs (AMD EPYC).", "r²SCAN single point, with a search for lower states, in our DFT code, 8 runs (80 atoms): 42 to 234 s each on 8 vCPUs (Intel Xeon).", "r²SCAN single point of a reference in our DFT code, 2 runs (1 atoms): 3 to 4 s each on 8 vCPUs (AMD EPYC).", "G₀W₀ of the host in our DFT code (10 atoms): 29 s on 16 vCPUs (Intel Xeon).", "G₀W₀ of a doped supercell in our DFT code, 2 runs (80 atoms): 53 to 72 s each on 16 vCPUs (AMD EPYC)."]}